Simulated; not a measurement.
{"formula": "CuInHfSe3", "space_group": "P2_1/m", "property": "elastic stiffness", "method": {"name": "r²SCAN, from the stresses under strains of about 1% with the atoms relaxed, at 0 K", "program": "dft", "known_error": "In our tests of r²SCAN on semiconductors and insulators without moments, the bulk modulus was typically 6% from the measured one (167 crystals), and the shear modulus 4%, mostly too high (57)."}, "notes": ["The constants are the independent ones, in Voigt's notation, with x along a and y in the plane of a and b.", "The first three moduli are a polycrystal's, as Hill's means of Reuss's and Voigt's bounds, and they give the sound speeds and the Debye temperature. The hydrostatic bulk modulus is a single crystal's, in the limit of zero pressure. The minimum conductivity is Cahill's estimate of what vibrations alone would carry in the same solid fully disordered, at high temperature, and isn't the crystal's.", "An elastically stable crystal can still have unstable vibrations.", "The values leave out spin–orbit coupling.", "The remaining notes are on the crystal's structure and ground state.", "r²SCAN puts Cu's and Ag's filled d levels too high, so such a compound's gap is typically 0.6 to 1.1 eV too narrow, and can close."], "caution": "Some of these results are doubtful; see the notes after them.", "structure": {"cell": {"a": 8.098, "b": 3.833, "c": 10.171, "beta": 112.44}, "sites": [["Cu", "2e", 0.0773, 0.25, 0.1001], ["In", "2e", 0.275, 0.25, 0.8062], ["Hf", "2e", 0.6954, 0.25, 0.6666], ["Se", "2e", 0.0784, 0.25, 0.3389], ["Se", "2e", 0.5577, 0.25, 0.3738], ["Se", "2e", 0.7537, 0.25, 0.9375]], "relaxed_in": "r²SCAN", "starting_structure": "a calculated one from the Open Quantum Materials Database"}, "values": {"bulk_modulus_GPa": 36.8, "shear_modulus_GPa": 16.1, "young_modulus_GPa": 42.1, "poisson_ratio": 0.31, "elastically_stable": true, "elastic_constants_GPa": {"C11": 40.4, "C12": 16.7, "C13": 32.3, "C22": 96.7, "C23": 24.8, "C33": 70.6, "C44": 25.0, "C55": 16.9, "C66": 15.6, "C15": 0.4, "C25": -0.5, "C35": 19.4, "C46": 2.9}, "density_g_per_cm3": 6.76, "hydrostatic_bulk_modulus_GPa": 34.0, "bulk_modulus_bounds_GPa": [34.0, 39.5], "shear_modulus_bounds_GPa": [11.8, 20.4], "universal_anisotropy_index": 3.8, "bulk_over_shear_modulus": 2.28, "young_moduli_along_x_y_z_GPa": [19.4, 83.4, 21.6], "linear_compressibilities_along_x_y_z_per_TPa": [17.6, 5.7, 6.12], "longitudinal_sound_speed_km_per_s": 2.93, "transverse_sound_speed_km_per_s": 1.54, "mean_sound_speed_km_per_s": 1.73, "debye_temperature_K": 177, "minimum_lattice_thermal_conductivity_W_per_m_K": 0.4}, "ground_state": {"method": "r²SCAN", "program": "dft", "energy_above_hull_meV_per_atom": 80, "magnetic_order": "none"}, "notes_on_the_results": {"notes": ["The crystal is so anisotropic that its polycrystal's shear modulus, and what follows from that, is only a rough guide."]}, "run_times": {"this_property": ["r²SCAN relaxation in a fixed cell for the elastic constants, 9 runs (12 atoms, 180 k-points): from 18 s (1 step) to 2.1 min (6 steps) on 16 vCPUs (Intel Xeon), summing to 10 min.", "r²SCAN single point for the elastic constants (12 atoms, 180 k-points): 14 s on 16 vCPUs (Intel Xeon).", "Together these used 2.8 vCPU-hours."]}}